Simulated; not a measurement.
{"formula": "La4NiZn3", "space_group": "P4/mmm", "property": "plasma frequency and Fermi velocity", "method": {"name": "r²SCAN", "program": "The DFT code and BoltzTraP2 26.3.1", "known_error": "In our tests on 28 metals, its plasma frequencies missed the measured ones by 13% in the median and were mostly too high, most of all in the magnets Fe and FeSn, at 1.7 and 2.6 times the measured."}, "notes": ["BoltzTraP2 interpolated the bands from 266 irreducible k-points. The sums over the Fermi surface are at 300 K, without spin–orbit coupling. The plasma frequency is Drude's, unscreened. All electrons are taken to have one mean free path λ, which isn't calculated. Correlations that make electrons heavier are left out."], "values": {"plasma_frequency_eV": 3.76, "rms_fermi_velocity_1e5_m_per_s": 3.95, "resistivity_times_mean_free_path_1e-16_ohm_m2": 15.2, "lowest_plasma_frequency_eV": 3.0, "highest_plasma_frequency_eV": 4.09, "resistivity_times_mean_free_path_along_best_axis_1e-16_ohm_m2": 12.9, "resistivity_times_mean_free_path_along_worst_axis_1e-16_ohm_m2": 23.8}, "structure": {"cell": {"a": 3.694, "c": 14.849}, "sites": [["La", "2g", 0, 0, 0.1121], ["La", "2g", 0, 0, 0.3722], ["Ni", "1c", 0.5, 0.5, 0], ["Zn", "1d", 0.5, 0.5, 0.5], ["Zn", "2h", 0.5, 0.5, 0.245]], "relaxed_in": "r²SCAN", "starting_structure": "a calculated one from the Alexandria database"}, "ground_state": {"method": "r²SCAN", "program": "dft", "energy_above_hull_meV_per_atom": 31, "magnetic_order": "none"}, "notes_on_the_results": {"notes": ["The plasma frequency is 4.09 eV in the ab plane and 3.00 along c, with a root mean square of 3.76. On their own k-mesh, these sums have 0.88 states per eV and atom at the Fermi level.", "The resistivity times λ is 12.9 × 10⁻¹⁶ Ω m² in the ab plane and 23.8 along c, with a harmonic mean of 15.2."]}, "run_times": {"this_property": ["r²SCAN single point with band energies, 2 runs (8 atoms, 256 k-points): 15 s (bands at 56 k-points) and 17 s (bands at 110 k-points) on 4 vCPUs (AMD EPYC).", "r²SCAN single point with band energies, 3 runs (8 atoms, 256 k-points): from 13 s (bands at 320 k-points) to 15 s (bands at 266 k-points) on 16 vCPUs (AMD EPYC), summing to 42 s.", "BoltzTraP2, band interpolation and Boltzmann transport, 3 runs (8 atoms, 9 bands): from 4 s (56 irreducible k-points) to 8 s (266 irreducible k-points) on 4 vCPUs (AMD EPYC), summing to 17 s.", "Together these used 14 vCPU-minutes."]}}